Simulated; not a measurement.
{"formula": "Na2Cr2PaS6", "space_group": "C2/m", "property": "Bader charges", "method": {"name": "r²SCAN, with Bader's analysis of the density", "program": "our DFT code", "known_error": "In our tests on over 100 crystals, our DFT code's and VASP's mean charges of an element differed by 0.01 e in the median, and by about 0.3 e at most, in perchlorates, where our DFT code's match a calculation with all the electrons."}, "notes": ["A Bader charge is not an oxidation state: in a salt it's usually smaller, and in an alloy it also counts how the atoms share the space.", "Our own script averages the atoms' charges, and gives any maximum of the density on a bond between two like atoms of a non-metal or metalloid to those atoms.", "Electrons between the atoms, as in an electride, count as an atom's unless the density has a maximum there.", "The values leave out spin–orbit coupling.", "The remaining notes are on the crystal's structure and ground state.", "Few compounds of Pa have been made, so a missing competing phase is likelier than usual.", "A partly filled 5f shell has several states in r²SCAN, and a calculation can end in one that is up to 0.1 eV per atom above the lowest, with another gap and another ranking of the magnetic orders.", "r²SCAN puts the filled 5f levels of protactinium too high and the empty ones too low, which can close a gap, and then makes its magnetic order unreliable.", "Without a U, r²SCAN can turn an insulating sulfide or selenide with moments into a metal, as r²SCAN did GaV₄S₈ in our tests, though most such metals had no gap in HSE06 either.", "r²SCAN can give a metal moments that are too large, or that the real one lacks, and can choose the wrong order."], "caution": "The crystal's structure or ground state is in some doubt; see the notes after the results.", "structure": {"cell": {"a": 6.329, "b": 11.037, "c": 7.063, "beta": 107.53}, "sites": [["Na", "4g", 0, 0.1642, 0], ["Cr", "4h", 0, 0.3341, 0.5], ["Pa", "2c", 0, 0, 0.5], ["S", "4i", 0.2877, 0, 0.2911], ["S", "8j", 0.2408, 0.1793, 0.7082]], "relaxed_in": "r²SCAN", "starting_structure": "a calculated one from the Alexandria database"}, "values": {"mean_charges_e": {"Na": 0.86, "Cr": 1.36, "Pa": 2.3, "S": -1.12}, "mean_basin_volumes_Å3": {"Na": 9.5, "Cr": 10.3, "Pa": 18.6, "S": 29.3}}, "ground_state": {"method": "r²SCAN", "program": "our DFT code", "energy_above_hull_meV_per_atom": 27, "magnetic_order": "ferromagnetic", "kind_of_order_is_decided_in_this_method": false}, "notes_on_the_results": {"notes": ["The remaining notes are on the crystal's structure and ground state.", "The ground state's moments on protactinium are the spins alone, without the orbital moments that spin–orbit coupling brings. The real moments on protactinium, and their order, may be quite different, or they may vanish.", "The magnetic order is undecided, since the lowest states are too close to rank with confidence."]}, "run_times": {"this_property": ["Our DFT code, r²SCAN single point with Bader charges (11 atoms, 450 k-points, spin-polarised): 73 s on 16 vCPUs (Intel Xeon)."]}}